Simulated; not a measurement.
{"formula": "ZrCo6As4", "space_group": "P-6m2", "property": "plasma frequency and Fermi velocity", "method": {"name": "r²SCAN", "program": "The DFT code and BoltzTraP2 26.3.1", "known_error": "In our tests on 28 metals, its plasma frequencies missed the measured ones by 13% in the median and were mostly too high, most of all in the magnets Fe and FeSn, at 1.7 and 2.6 times the measured."}, "notes": ["BoltzTraP2 interpolated the bands from 350 irreducible k-points. The sums over the Fermi surface are at 300 K, without spin–orbit coupling, averaged over magnetic domains. The plasma frequency is Drude's, unscreened. All electrons are taken to have one mean free path λ, which isn't calculated. Correlations that make electrons heavier are left out.", "These are the figures of the magnetic order that is given, and can change much with that order.", "The remaining notes are on the crystal's structure and ground state.", "r²SCAN puts the magnetic metals Cr, Fe and Co too low in energy beside many of their compounds, so one that has been made can seem unstable, most of all where that element is among its competing phases.", "r²SCAN can give a metal moments that are too large, or that the real one lacks, and can choose the wrong order."], "caution": "The crystal's structure or ground state is in some doubt; see the notes after the results.", "values": {"plasma_frequency_eV": 1.54, "rms_fermi_velocity_1e5_m_per_s": 1.83, "resistivity_times_mean_free_path_1e-16_ohm_m2": 43.0, "lowest_plasma_frequency_eV": 1.1, "highest_plasma_frequency_eV": 2.17, "resistivity_times_mean_free_path_along_best_axis_1e-16_ohm_m2": 23.4, "resistivity_times_mean_free_path_along_worst_axis_1e-16_ohm_m2": 74.0}, "structure": {"cell": {"a": 6.748, "c": 3.624}, "sites": [["Zr", "1a", 0, 0, 0], ["Co", "3j", 0.5335, 0.4665, 0], ["Co", "3k", 0.2005, 0.7995, 0.5], ["As", "1c", "1/3", "2/3", 0], ["As", "3k", 0.8131, 0.1869, 0.5]], "relaxed_in": "r²SCAN", "starting_structure": "a calculated one from the Alexandria database"}, "ground_state": {"method": "r²SCAN", "program": "dft", "energy_above_hull_meV_per_atom": 61, "magnetic_order": "antiferromagnetic", "kind_of_order_is_decided_in_this_method": false}, "notes_on_the_results": {"notes": ["The plasma frequency is 1.10 eV in the ab plane and 2.17 along c, with a root mean square of 1.54. On their own k-mesh, these sums have 0.35 states per eV and atom at the Fermi level.", "The resistivity times λ is 74.0 × 10⁻¹⁶ Ω m² in the ab plane and 23.4 along c, with a harmonic mean of 43.0.", "The remaining notes are on the crystal's structure and ground state.", "The magnetic order is undecided, since the lowest states are too close to rank with confidence.", "In its magnetic order, a distortion shifts atoms by up to 0.01 Å, which is averaged out in the structure that is given."]}, "run_times": {"this_property": ["r²SCAN single point with band energies, 6 runs (22 atoms, 448 k-points, spin-polarised): from 87 s (bands at 60 k-points) to 4.4 min (bands at 320 k-points) on 16 vCPUs (AMD EPYC), summing to 17 min.", "BoltzTraP2, band interpolation and Boltzmann transport, 3 runs (22 atoms, 20 bands): from 4 s (350 irreducible k-points) to 6 s (140 irreducible k-points) on 4 vCPUs, summing to 15 s.", "Together these used 4.6 vCPU-hours."]}}